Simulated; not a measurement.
{"formula": "PbB4O7", "space_group": "Pmn2_1", "property": "point defect", "of": {"defect": "Pb vacancy"}, "method": {"name": "r²SCAN supercell at one k-point, searched from several starting structures in PBEsol, corrected for its size, and set against HSE06's band edges", "program": "VASP 6.6.1, with our DFT code for the band edges and the permittivity, and pydefect 0.10.1 for the correction", "known_error": "This sort of defect wasn't checked systematically, but donors' levels deeper than 0.1 eV were 0.4 eV from measured ones on average, and anion vacancies' 0.6 eV, and localised holes were up to 0.8 eV too deep; formation energies were 0.5 eV off for Schottky and Frenkel pairs, nearly all in halides, and a like calculation of neutral oxygen vacancies was 0.8 eV off."}, "notes": ["Charges from +2 to −2 were calculated, in a supercell of 120 atoms whose images lie 9.6 Å apart. There, at one mean-value k-point, away from Γ, VASP relaxed 39 defect structures with PBEsol, and then, with r²SCAN, the best at each charge that the defect held. A relaxation stops, often at its first step in the second functional, once it is predicted to gain under 4 meV more in the first or 8 meV in the second, and that gain is counted. One that runs out of steps may have up to 50 meV left. The size correction (after Kumagai and Oba) uses a static permittivity of 12 to 22 by axis.", "At a charge of 0 or above, the vacancy's holes can bond the anions around it in many ways. So further starting structures brought those anions together, or moved one towards the empty site. The most promising new structures, if any, were also relaxed in r²SCAN, and count where it finds them clearly lower. A still lower one isn't ruled out.", "Each charge's spin was chosen at a k-point that splits degenerate levels, and in PBEsol unless another came close there, so a higher one may be the true one. Only the nearest neighbours are listed, so longer bonds may be left out. In such a compound of Pb, HSE06's gap may be too wide as well as too narrow, and the levels' depths err with it. The edges' error also passes into the formation energies of charged states, and of those with a shallow or localised carrier.", "The remaining notes are on the crystal's structure and ground state.", "The gap in r²SCAN is typically 20 to 30% too narrow, by our tests.", "With spin–orbit coupling a gap in r²SCAN is usually too narrow, so it needn't be nearer the real one than the gap without."], "caution": "Some of these results are doubtful; see the notes after them.", "structure": {"cell": {"a": 10.858, "b": 4.46, "c": 4.249}, "sites": [["Pb", "2a", 0, 0.1962, 0], ["B", "4b", 0.1221, 0.6741, 0.4926], ["B", "4b", 0.2485, 0.8233, 0.9653], ["O", "2a", 0, 0.7641, 0.3852], ["O", "4b", 0.1367, 0.7304, 0.8245], ["O", "4b", 0.1446, 0.3609, 0.419], ["O", "4b", 0.2194, 0.872, 0.3197]], "relaxed_in": "r²SCAN", "starting_structure": "a measured one from the Crystallography Open Database"}, "values": {"host_band_gap_eV": 5.63, "stable_charges": null, "transition_levels": [{"charges": "0/-1", "above_valence_band_eV": null, "below_conduction_band_eV": null}, {"charges": "-1/-2", "above_valence_band_eV": 1.24, "below_conduction_band_eV": 4.39, "kind": "hole localised at the defect"}], "formation_energy_with_fermi_level_at_valence_band_top_eV": {"+2": 3.14, "0": null, "-1": 3.85, "-2": 5.09}, "formation_energy_with_fermi_level_in_mid_gap_eV": -0.54, "growth_for_these_energies": {"favours_the_defect": "most", "chemical_potentials_from_elements_at_0_K_eV": {"Pb": -2.55}, "in_equilibrium_with": ["O₂ gas at 1000 K and 1 bar", "solid B₂O₃ from the Materials Project"]}, "opposite_growth": {"chemical_potentials_from_elements_at_0_K_eV": {"Pb": 0.0}, "in_equilibrium_with": ["elemental Pb"], "adds_to_formation_energy_eV": 2.55}, "unpaired_electrons": {"-1": 1, "-2": 0}, "capture_of_a_carrier": {"charge_before": -1, "captures": "electron", "zero_phonon_line_eV": 4.39, "relaxation_energy_eV": 1.62, "mean_phonon_energy_meV": 109, "huang_rhys_factor": null, "classical_barrier_to_nonradiative_capture_eV": 1.19, "emission_peak_if_radiative_eV": 2.77, "emission_width_at_300_K_eV": 1.0}}, "ground_state": {"method": "r²SCAN", "program": "our DFT code", "energy_above_hull_meV_per_atom": 0, "magnetic_order": "none"}, "notes_on_the_results": {"notes": ["Aligned by the mean electrostatic potential, HSE06's valence-band top lies 0.65 eV below r²SCAN's, and its conduction-band bottom 0.17 eV above r²SCAN's, whose gap is 4.80 eV with the supercell's settings. These values leave out spin–orbit coupling, which narrows the ground state's gap by 0.58 eV. Unless it is said below, a deep level stays put while those edges move, so its depth changes by that edge's shift.", "The level (0/−1) isn't given: a further hole may well be held like the one before it, but this method can't show how deeply. At the level (−1/−2) the hole is localised on a single O (one with 2 B neighbours). Its energy is taken from the orbital that it empties, in the distorted cell with that orbital filled, since r²SCAN would spread it out, and moves with the valence-band top from r²SCAN to HSE06.", "At a charge of −2, its 10 nearest O (at first 2.48 to 3.02 Å away) move about 0.05 Å outwards. At a charge of +2, with two unpaired electrons and 97% of the atoms' spin on two O, one O atom nearby moves 1.7 Å towards the site, and then has 1 O at 1.22 Å, while one other O atom moves 1.6 Å towards the site. At a charge of −1 the defect has the localised hole. 79% of its orbital is on one O. The O's 2 bonds to B, of 1.42 Å, lengthen by 0.12 Å. The O moves 0.18 Å relative to those neighbours. Farther out, one Pb at 2.83 Å moves most, by 0.29 Å outwards.", "At a charge of −1 the defect can capture an electron from the conduction-band bottom, which frees 4.39 eV. The atoms then move, by 4.8 amu^½ Å in mass-weighted distance, and give 1.62 eV to phonons, so the emission peaks at 2.77 eV. Of that relaxation, 0.39 eV is the correction for the cell's size, mostly for the ions' polarisation beyond it. The motion and its forces are only those within the cell. By the forces that set off that motion, the phonons' mean energy is 109 meV, and so the Huang–Rhys factor is 15. That makes the band 0.99 eV wide at half its height in the cold, and 1.00 eV at 300 K. The two states' parabolas cross 1.2 eV up, which is the classical barrier to capture without light. Any error in HSE06's gap passes into these energies. Stiff modes rule the phonons' mean energy, and far softer ones the atoms' motion, so that Huang–Rhys factor can't be trusted. In our tests in GaN, this method's emission peaks were 0.15 to 0.9 eV too low.", "These further numbers aren't settled. By r²SCAN's own states, at +2, +1, 0 and −2, without the trapped one, (+2/−2) lies 0.49 eV above the valence-band top.", "By this method a hole also traps itself in the perfect crystal, by 0.31 eV, so no more than the rest of its depth binds it to the defect. Whether a charge more positive than 0 is stable isn't known, since that turns on an energy that this method can't give.", "These numbers aren't settled, and are only for information. The charges that came out stable are +2, −1 and −2. With the Fermi level at the valence-band top, the formation energy came out at 4.08 eV at a charge of +1 and 3.75 eV or less at 0. A bound isn't a run's energy, but that of the next charge with a weakly bound carrier added. Counted from the valence-band top, the runs put the level (+2/−1) at 0.23 eV.", "O₂ is taken as no richer than at 1000 K and 1 bar, and all else is at 0 K. With the Fermi level less than 3.08 eV below the conduction-band bottom its energy is below zero, so it would form until it had pushed the Fermi level back."]}, "run_times": {"this_property": ["Our DFT code, r²SCAN single point (24 atoms, 60 k-points): 11 s on 4 vCPUs (AMD EPYC).", "Our DFT code, HSE06 single point with band energies (24 atoms, 36 k-points, bands at 3 k-points): 42 s on 16 vCPUs (AMD EPYC).", "Our DFT code, r²SCAN single point with band energies (24 atoms, 147 k-points, bands at 4 k-points): 23 s on 4 vCPUs (Intel Xeon).", "Our DFT code, r²SCAN DFPT Γ-point phonons, permittivity and Born charges with their ground state (24 atoms, 60 k-points, further k-points of its own for the field's response): 50 s on 16 vCPUs (AMD EPYC).", "pydefect, finite-size charge corrections, 35 runs: 1 to 8 s each on 4 vCPUs (AMD EPYC), summing to 88 s.", "Its runs, timed or not, include those on the perfect crystal, and any on an element, but not those behind its hull of competing phases."]}}